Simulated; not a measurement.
{"formula": "C2H12Fe2N2O10P2", "space_group": "P2_1/c", "property": "band gap", "method": {"name": "HSE06, without phonons or spin–orbit coupling", "program": "dft", "known_error": "In our tests on 44 magnetic insulators of 3d metals, HSE06 missed the measured gap, mostly an edge of absorption, by 0.7 eV on average, and was usually too wide."}, "notes": ["Excitations within a partly filled d shell can absorb light far below this gap.", "Coordinates of k are in the reciprocal axes of the conventional cell.", "The remaining notes are on the crystal's structure and ground state.", "r²SCAN+U+rVV10 can choose the wrong magnetic order, or give one to a crystal that really has none."], "values": {"band_gap_eV": 3.78, "gap_type": "indirect", "valence_top_at": "zone-boundary point k = (0, 0.5, 0)", "conduction_bottom_at": "Γ", "least_direct_gap_eV": 3.82, "least_direct_gap_at": "zone-boundary point k = (0, 0.5, 0)", "sizes_of_the_largest_moments_within_atomic_spheres_μB": {"Fe": 4.08}}, "structure": {"cell": {"a": 4.491, "b": 6.125, "c": 18.371, "beta": 94.3}, "sites": [["N", "4e", 0.0557, 0.2344, 0.4524], ["H", "4e", 0.0946, 0.6067, 0.0623], ["H", "4e", 0.1435, 0.2194, 0.9048], ["H", "4e", 0.2198, 0.659, 0.4681], ["H", "4e", 0.221, 0.1751, 0.4897], ["H", "4e", 0.2735, 0.5237, 0.5545], ["H", "4e", 0.3688, 0.614, 0.6897], ["Fe", "4e", 0.0039, 0.6411, 0.2542], ["C", "4e", 0.108, 0.5886, 0.5135], ["P", "4e", 0.4919, 0.1, 0.6539], ["O", "4e", 0.1542, 0.6136, 0.6933], ["O", "4e", 0.2361, 0.1055, 0.7083], ["O", "4e", 0.3211, 0.105, 0.3257], ["O", "4e", 0.3254, 0.6888, 0.3333], ["O", "4e", 0.3588, 0.0832, 0.576]], "relaxed_in": "r²SCAN+U+rVV10 (U = 2.5 eV on Fe)", "starting_structure": "a measured one from the Crystallography Open Database"}, "ground_state": {"method": "r²SCAN+U+rVV10", "program": "dft", "energy_above_hull_meV_per_atom": 60, "band_gap_eV": 2.74, "magnetic_order": "antiferromagnetic"}, "run_times": {"this_property": ["HSE06 single point with band energies (60 atoms, 18 k-points, bands at 6 k-points, spin-polarised): 89 s on 16 vCPUs (AMD EPYC)."]}}